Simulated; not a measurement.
{"material": "amorphous Al₄₀Si₄₀Ca₂₀ oxide", "nominal_atomic_percent": {"Al": 15.38, "Ca": 7.69, "O": 61.54, "Si": 15.38}, "how_its_cells_were_made": "The learned potential PET-MAD-S 1.6 cooled 6 melts of about 104 atoms (starting temperature 4000 to 4400 K) at 89 to 96 K/ps, with its pressure corrected to DFT's, to 45% of their starting temperature, and then to 300 K in a few ps. VASP, in r²SCAN+rVV10 without spin, then relaxed each glass's atoms and volume at 0 K. Springs kept the hot anions from pairing. So fast a quench leaves more disorder than a real glass has, and the composition may really crystallise or unmix.", "cell": "Number 5 of 6. One cell's values scatter about the glass's.", "atoms_in_the_cell": {"Al": 16, "Ca": 8, "O": 64, "Si": 16}, "structure": {"method": "A learned potential's quench, last relaxed in r²SCAN+rVV10 by our DFT code.", "cubic_cell_side_angstrom": 10.98, "positions_angstrom": {"Al": [[9.11, 4.52, 8.05], [4.8, 6.18, 7.64], [4.39, 9.95, 2.55], [3.11, 7.57, 4.03], [2.37, 10.03, 4.8], [8.39, 1.86, 5.86], [3.87, 7.17, 1.32], [9.56, 2.07, 9.03], [5.5, 10.83, 9.33], [8.51, 6.99, 9.81], [5.22, 1.29, 6.6], [1.65, 0.85, 2.45], [0.31, 1.43, 5.3], [8.77, 9.92, 5.15], [3.0, 3.69, 1.56], [10.88, 8.56, 10.91]], "Ca": [[0.03, 2.96, 0.52], [5.53, 9.35, 5.98], [7.4, 8.5, 2.68], [8.18, 7.11, 6.28], [0.24, 6.58, 2.38], [1.33, 3.15, 8.3], [3.17, 9.79, 10.81], [6.2, 4.61, 10.93]], "O": [[6.1, 4.6, 3.97], [9.07, 10.05, 3.35], [2.58, 2.81, 9.94], [5.37, 4.69, 7.1], [10.01, 8.39, 5.26], [2.32, 10.95, 8.71], [5.7, 10.94, 7.61], [4.4, 6.5, 4.39], [3.8, 9.23, 4.08], [3.23, 6.65, 7.11], [9.76, 0.61, 5.49], [0.68, 7.27, 7.07], [5.99, 10.52, 2.94], [6.52, 2.43, 6.81], [4.46, 3.18, 0.63], [6.43, 2.09, 3.09], [0.24, 3.17, 4.95], [8.84, 6.27, 8.31], [1.34, 4.78, 6.69], [2.52, 7.2, 2.47], [2.04, 4.95, 0.67], [6.69, 0.14, 10.53], [4.92, 0.81, 4.94], [0.9, 9.89, 10.46], [3.01, 10.31, 6.36], [0.41, 6.9, 10.95], [7.47, 4.11, 8.69], [4.71, 8.69, 1.41], [5.12, 6.35, 9.42], [8.86, 0.02, 9.17], [3.55, 4.28, 3.11], [7.13, 8.03, 9.92], [8.74, 6.64, 2.6], [1.44, 0.44, 4.22], [0.34, 6.07, 4.72], [8.76, 1.94, 10.66], [7.67, 4.14, 2.03], [10.62, 8.83, 1.64], [9.67, 4.92, 6.37], [1.22, 1.33, 6.8], [8.25, 3.12, 4.6], [5.07, 5.94, 1.82], [4.85, 9.16, 9.43], [3.68, 1.8, 7.26], [10.26, 3.75, 9.19], [2.97, 10.78, 1.99], [0.17, 1.33, 9.46], [1.72, 5.65, 9.05], [9.6, 8.5, 9.66], [10.22, 4.71, 1.63], [2.97, 7.28, 10.79], [1.64, 8.33, 4.84], [10.92, 10.03, 8.03], [7.39, 0.46, 5.1], [7.36, 8.71, 4.89], [5.26, 3.05, 9.21], [9.1, 2.41, 7.38], [1.83, 2.45, 1.86], [8.25, 5.84, 0.14], [5.88, 7.62, 7.48], [10.98, 0.52, 1.93], [8.52, 9.32, 7.13], [4.28, 0.8, 10.18], [8.83, 10.45, 0.84]], "Si": [[4.77, 5.29, 3.35], [2.6, 0.62, 7.23], [9.93, 10.27, 2.04], [1.78, 6.15, 7.5], [9.39, 9.64, 8.41], [4.08, 2.4, 10.21], [0.07, 4.63, 5.6], [8.75, 5.35, 1.64], [7.18, 3.49, 3.47], [5.76, 7.85, 9.16], [1.82, 6.15, 10.61], [6.22, 0.76, 3.97], [6.17, 3.57, 7.93], [8.22, 0.42, 10.66], [0.77, 10.85, 9.16], [0.33, 7.56, 5.51]]}}, "density": {"method": "The volume that VASP's r²SCAN+rVV10 gave after the learned potential's quench.", "known_error": "It was 4% from the measured density (root mean square) in 45 oxide glasses and dense films.", "g_per_cm3": 2.79}, "thermal_conductivity": {"method": "Calculated by the harmonic theory of Allen and Feldman, in r²SCAN+rVV10 without spin, by our plane-wave PAW DFT code. That relaxed the cell's atoms again at its volume, to 0.003 eV/Å, and found its force constants by perturbation theory, at 500 eV and Γ. They were interpolated to 4×4×4 wavevectors, with the long-ranged forces of the Born charges. A mode's diffusivity sums its couplings to the others by the heat flux, and we gave that sum's delta function a Gaussian's standard deviation of 1.3 meV, which is four spacings of the lower half of the modes. The modes have Bose–Einstein statistics, and the structure is frozen at every temperature. Anharmonicity, the long free paths of sound waves, any electrons' heat and a film's interfaces are left out.", "known_error": "It usually reads low, and it failed its check on films. For about 55 bulk oxide glasses at room temperature, it gave a median 0.8 of the measured value, and 0.65 to 1.1 for eight in ten. About a quarter of those were measured as diffusivities, which we multiplied by our own heat capacities. For 19 oxide and nitride films the median was 0.8 too, but that range was 0.5 to 1.6, and it predicted the changes between one laboratory's films no better than assuming none. In–Zn and In–Ga–Zn oxides read 0.45 to 0.75, and no oxide of Hf or Zr could be checked. Other temperatures are nearly unchecked, and the cold values can be much lower still, as Si₃N₄'s was at 100 K.", "at_300_k_w_per_m_k": 0.964, "along_x_y_and_z_at_300_k_w_per_m_k": [0.922, 1.08, 0.89], "by_temperature_w_per_m_k": {"100 K": 0.464, "150 K": 0.66, "200 K": 0.797, "250 K": 0.893, "300 K": 0.964, "400 K": 1.06, "500 K": 1.11, "600 K": 1.15}}, "dielectric_response": {"method": "Perturbation theory in r²SCAN+rVV10 by our DFT code, on a shifted 2×2×2 mesh, with the ions' part from the harmonic modes at Γ. One soft mode can dominate that part in a cell.", "known_error": "These weren't themselves checked against measurements. In 356 oxide cells both constants were a median 2% above those of a method in VASP, whose static constant erred by about 25% against measured oxides. That one was 1.6 to 1.8 times too high for five of nine films with much La or Zr, and only 0.4 to 0.6 of the four highest measured constants, those of Nb₂O₅, SrTa₂O₆, LaLuO₃ and a bismuth borate.", "electronic_dielectric_constant": 2.6, "static_dielectric_constant": 7.4, "mean_born_charges_e": {"Al": 2.68, "Ca": 2.38, "O": -1.74, "Si": 3.08}}, "run_times": ["r²SCAN+rVV10 relaxation, perturbation theory with a field and Allen–Feldman sums in our DFT code (104 atoms): 420 s on 16 vCPUs (AMD EPYC)."]}